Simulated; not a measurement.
{"title": "A matched pair for the selective deposition of Ru: Ru(EtCp)₂, with Si(nBu)(OH)₃ as the inhibitor, on Cu(111) and on SiOCH", "precursor": "Ru(EtCp)₂ [bis(ethylcyclopentadienyl)ruthenium]", "inhibitor": "Si(nBu)(OH)₃ [butyltrihydroxysilane]", "co-reactant": "H₂ [hydrogen]", "series": ["Selective deposition: Ru(EtCp)₂ [bis(ethylcyclopentadienyl)ruthenium], after each inhibitor, on two surfaces. The first is bare Cu(111), and the second is methylated amorphous SiO₂ (a model of SiOCH), with 2.8 Si–CH₃ and 1.4 OH per nm²"], "method": "Plane-wave PAW DFT, on periodic slabs. Learned potentials quenched any glass and proposed the poses and paths, and r²SCAN+rVV10 refined the lowest, so it gives the structures, bond lengths and charges. The other functionals' energies are single points on those structures, with hybrids only where the slab has a gap. A lower pose or path may exist, and only a few sorts of first reaction were searched. On a layer those were up to three sorts at what is left of the surface, and one attack on the inhibitor.", "known_errors": "Such calculations failed our test of whether they predict a measured selectivity. A kinetic rule, which we fixed beforehand, turned their energies into a call of growth on one surface, on the other, or with no selectivity. It was right for 22 of 50 published cases (44%), where always saying “no selectivity” is right for 25. Of the 25 selective cases it got 6 and had 3 backwards, and it called 9 of the other 25 selective. Where all the functionals agreed it was right for 19 of 38. On 24 further cases it got 11, as does that same guess. This tests the slabs, the energies and that rule together, and says nothing of any one energy's accuracy. The simpler comparisons of rates that are given here weren't tested themselves, and neither they nor the methods' agreement should be read as a forecast of whether or where a film grows. Each surface is one small, ideal patch, which is taken to stay as it is. A rate is that of the most reactive site that was found, however scarce, so a face with few such sites can seem as reactive as one with many. Steps, grain boundaries, dirt, later reactions, the precursor's decomposition in the gas and the growth of nuclei are left out, so a ratio of first steps' rates isn't a film's selectivity. This method's transition states missed our check against measurements: r²SCAN+rVV10 put 18 of 19, mostly of small molecules on silicon and metals, lower against the gas than experiments do, and was off by 0.38 eV on average (76% of their mean size, or 3.7 decades in a rate at 250 °C), and rev-vdW-DF2 by 0.30 eV (59%). A second check judged r²SCAN+rVV10's mean errors by pass marks that we fixed beforehand. Its measurements are mostly of small molecules, and its desorptions mostly of weakly bound ones, near 200 K. The 55 free-energy barriers to desorption from metals were 22% off, mostly too high, which passes, but is no better than guessing one value for all (rev-vdW-DF2 was 30% off, mostly too low, and misses). Without Au and Ag r²SCAN+rVV10's error is 32%, which would miss. The 31 on bare oxides and graphite were 18% off, which passes (rev-vdW-DF2 was 29% off, and misses). The 20 prefactors of desorption were 1.5 decades off, mostly too high, which only just passes, but is no better than guessing one value for all. The 16 free-energy barriers to a first reaction on metals were 26% off, mostly too low, which misses (rev-vdW-DF2 was 26% off, mostly too low, and misses). The 14 free-energy barriers to a layer's decomposition on metals were 51% off, mostly too high, which misses, and is no better than guessing one value for all (rev-vdW-DF2 was 50% off, and misses). The worst was four times too high, in a perfect layer that left its fragments no free site, and 3 more layers gave no value. The 10 chances that a precursor reacts at a collision were 4.2 decades off, too high in 8, which misses, and is no better than guessing one value for all (rev-vdW-DF2 was 4.0 decades off, too high in 8, and misses). About half of those references are our estimates from the dose that saturates a face, whereas the calculation is for its best site. The 12 chances that H₂ or CH₄ reacts at a collision with a metal were 1.6 decades off, too high in 12, which passes (rev-vdW-DF2 was 1.0 decades off, too high in 10, and passes). The 43 full layers' densities were 27% off, which misses. On metals the outcome was right for 42 of 43 molecules that react on heating, and 18 of 27 that leave whole, which misses. Another 5 of its slowest cases hadn't ended. No rate was checked for a precursor of Mo, Ru or Hf, on a native oxide, or for any precursor on a layer. The SiOCH slab may not be in its lowest form. ", "definitions": "Energies are electronic ones, in eV, with no zero-point term. A binding energy, a top and a reaction energy count from the surface and the molecule apart, and are negative where they lie lower. A reaction's top is its highest saddle, or what stands in for one, and its products may lie higher still. Its barrier is that top above the whole molecule's bound state, as it's given. No barrier was searched between that state and the gas or a path's start, so the desorption barrier is taken as the binding's size. A reaction's values are those of the site where its path was followed, and its product may lie lower at another. A table of the fastest reaction's rates takes each method's own fastest at each temperature. But on a layer each reaction's way in from the gas was followed too, and gives the top where it's the harder step. A layer's loss counts from the intact layer, with any co-reactant apart. It's that of one of the better-held molecules, so a weaker one may go sooner, and the last ones later. A method that has no value for it is given r²SCAN+rVV10's in the fates. Those and the uptakes are a freshly dosed layer's, before any co-reactant. A star marks what is bound to the surface, and ·H a molecule or ligand that has taken up a hydrogen.", "rates": {"about": "Rates are by transition-state theory, from each named method's energies on r²SCAN+rVV10's structures, with a value for each temperature. The spread is the range of the methods' logarithms. rev-vdW-DF2 and optB88-vdW are close kin, so their agreement shows little. Gases are ideal, with their translation, rigid rotation, symmetry number and spin. Calculated vibrations are r²SCAN+rVV10's harmonic ones, of the whole molecule and of the surface's light atoms that it engages. A small imaginary one counts as real, and any under 50 cm⁻¹ is raised to that. Estimated vibrations come from a rule of ours, which turns a gas's rigid motions into soft vibrations and is fitted to calculated ones, so their prefactors are only typical ones. On 919 calculated states, most of them outside that fit, it misses the free energy's thermal part by 12% on average (about 13-fold in a rate at 280 °C), and by far more with bulky ligands, so it's shifted to match a like calculated state where there is one. For a bulky precursor that is bonded or reacting on an insulator's layer, that shift instead comes from fits of ours to how tightly its structure is held, made on about 4,000 calculated states. With each face left out in turn, they miss those states' thermal part by 5% on average (about threefold in a rate at 250 °C). They're less sure in the most crowded states, and at a top that is no saddle. On a conductor's layer the same fits are used, and are less sure, since they were made on insulators. They're corrected there by half of their mean miss on the clean face, for that precursor or else for others. Every site is taken to cover 0.2 nm², to match the calculated one, to ignore its neighbours and to trap each molecule that strikes it while it's empty. Desorption follows from that by detailed balance. “At once” marks a constant over kT/h, about 10¹³ s⁻¹, where this theory fails and no spread is given. A reaction's rate is how fast an unreacted site is converted for good, if that were its only reaction. A product can fall back until its by-product leaves, or until a further step uses it up, which is assumed to take a second. Only the time that a site spends unreacted is counted, so a rate can exceed that step's. A layer's group that leaves as a molecule counts as lost only once it's in the gas. An H atom that splits off an arriving molecule on a metal is assumed not to return. The rate includes the wait for a molecule, so it can't exceed the collisions, and methods that all reach that limit may still differ on the barrier. Tunnelling, other conformers and a weakly bound molecule's free gliding are left out, so the spread isn't the whole error. These are single steps on an ideal face, and not rates of growth.", "celsius": [150, 250, 350], "pressures_Pa": {"precursor": 10, "inhibitor": 100, "co-reactant": 100}}, "surfaces": {"Cu(111)": {"is": "bare Cu(111)", "work_function_eV": {"r²SCAN+rVV10": 4.93}}, "SiOCH": {"is": "methylated amorphous SiO₂ (a model of SiOCH), with 2.8 Si–CH₃ and 1.4 OH per nm²", "note": "This is one patch of 1.5 nm² of one glass, whose sites differ from each other and from other patches'. It has strained small rings, and hollows about 5 Å deep. Its methyls are all on top, where a real low-k film also has them inside, and often pores.", "slab's_band_edges_from_the_vacuum_eV": {"r²SCAN+rVV10": {"highest_filled": -7.73, "lowest_empty": -1.43}, "HSE06-D3(BJ)": {"highest_filled": -8.57, "lowest_empty": -1.24}}}}, "precursor_on_the_clean_surfaces": {"Cu(111)": {"cell": "0.88 nm², 64 atoms before the gas, 4×4 k-points and 510 eV", "whole_molecule": {"held_by": "no bond or hydrogen bond, going by distances", "shortest_distances_Å": {"its H to the face's Cu": 2.29}, "bader_charge_of_the_bound_molecule_e": -0.06, "binding_energy_eV": {"r²SCAN+rVV10": -1.11, "rev-vdW-DF2": -0.88, "optB88-vdW": -1.16, "spread": "0.28 eV (25%)"}, "vibrations": "calculated", "desorption": {"log10_prefactor_per_second_at_250_C": 16.8, "log10_rate_constant_per_second": {"r²SCAN+rVV10": [4.1, 6.6, 8.2], "rev-vdW-DF2": [6.8, 8.8, 10.0], "optB88-vdW": [3.6, 6.1, 7.8], "spread": [3.2, 2.7, 2.2]}}}, "fastest_reaction_by_r²SCAN+rVV10_at_250_C": {"equation": "Ru(EtCp)₂ → C₁₄H₁₇Ru* + H*, by C–H scission", "doubts": ["Some of these results are doubtful; see the notes after them."], "sort": "scission of one of its C–H bonds", "lengths_at_its_top_Å": {"C–H, parting": 1.61}, "bader_charge_of_the_gas's_atoms_at_its_end_e": -0.65, "reaction_energy_eV": {"r²SCAN+rVV10": -1.02, "rev-vdW-DF2": -0.47, "optB88-vdW": -0.62, "spread": "0.55 eV (54%)"}, "vibrations": "calculated and estimated", "log10_prefactor_per_second_at_250_C": 12.4, "notes_on_the_results": {"doubts": ["By r²SCAN+rVV10 at 250 °C its H could return within a second, so its rate holds only if that H is carried off.", "On its path the molecule comes near its periodic image, so the values include that contact."]}}, "other_reactions": [{"equation": "Ru(EtCp)₂ → Ru(EtCp)* + EtCp*", "doubts": ["Its top is the highest structure on the lowest way through all that DFT's search calculated, and may be no true saddle.", "Some of these results are doubtful; see the notes after them."], "r²SCAN+rVV10": {"reaction_energy_eV": -0.8}, "notes_on_the_results": {"doubts": ["At 250 °C its product mostly falls back.", "On its path the molecule comes near its periodic image, so the values include that contact."]}}]}, "SiOCH": {"cell": "1.45 nm², 109 atoms before the gas, 1×1 k-points and 540 eV", "whole_molecule": {"held_by": "no bond or hydrogen bond, going by distances", "shortest_distances_Å": {"its C to the face's H": 2.1}, "bader_charge_of_the_bound_molecule_e": 0.03, "binding_energy_eV": {"r²SCAN+rVV10": -0.84, "rev-vdW-DF2": -0.77, "optB88-vdW": -1.1, "HSE06-D3(BJ)": -0.97, "ωB97M-V": -0.9, "spread": "0.33 eV (39%)"}, "vibrations": "calculated", "desorption": {"log10_prefactor_per_second_at_250_C": 17.3, "log10_rate_constant_per_second": {"r²SCAN+rVV10": [8.6, 10.3, 11.4], "rev-vdW-DF2": [9.3, 10.9, 11.9], "optB88-vdW": [5.5, 7.8, 9.3], "HSE06-D3(BJ)": [7.0, 9.0, 10.3], "ωB97M-V": [7.8, 9.6, 10.8], "spread": [3.8, 3.1, 2.6]}}}, "fastest_reaction_by_r²SCAN+rVV10_at_250_C": {"equation": "O–H* + Ru(EtCp)₂ → O–Ru(EtCp)* + EtCpH", "doubts": ["Some of these results are doubtful; see the notes after them."], "sort": "exchange of its EtCp with the face's O–H", "lengths_at_its_top_Å": {"O–H, parting": 1.24, "H–C, forming": 1.35, "Ru–O, forming": 2.17}, "reaction_energy_with_the_by_product_in_the_gas_eV": {"r²SCAN+rVV10": 1.98, "rev-vdW-DF2": 1.89, "optB88-vdW": 1.57, "HSE06-D3(BJ)": 1.96, "ωB97M-V": 2.02, "spread": "0.45 eV (23%)"}, "desorption_barrier_of_the_by_product_eV": {"r²SCAN+rVV10": 1.73, "rev-vdW-DF2": 1.62, "optB88-vdW": 1.71, "HSE06-D3(BJ)": 1.57, "ωB97M-V": 1.57, "spread": "0.16 eV (9%)"}, "vibrations": "calculated", "log10_prefactor_per_second_at_250_C": 12.2, "notes_on_the_results": {"doubts": ["A stretch of its way has no located saddle, and a higher one may lie there."]}}}}, "inhibitor_on_the_clean_surfaces": {"Cu(111)": {"cell": "0.88 nm², 64 atoms before the gas, 4×4 k-points and 540 eV", "doubts": ["Some of these results are doubtful; see the notes after them."], "whole_molecule": {"held_by": "1 bond between its O and the face's Cu", "shortest_distances_Å": {"its O to the face's Cu": 2.18}, "bader_charge_of_the_bound_molecule_e": -0.07, "binding_energy_eV": {"r²SCAN+rVV10": -1.12, "rev-vdW-DF2": -0.82, "optB88-vdW": -0.99, "spread": "0.30 eV (27%)"}, "vibrations": "calculated", "desorption": {"log10_prefactor_per_second_at_250_C": 18.1, "log10_rate_constant_per_second": {"r²SCAN+rVV10": [5.4, 7.9, 9.5], "rev-vdW-DF2": [9.0, 10.7, 11.9], "optB88-vdW": [6.9, 9.1, 10.5], "spread": [3.6, 2.8, 2.4]}}}, "fastest_reaction_by_r²SCAN+rVV10_at_250_C": {"equation": "Si(nBu)(OH)₃ → C₄H₁₁O₃Si* + H*, by O–H scission", "doubts": ["Some of these results are doubtful; see the notes after them."], "sort": "scission of its O–H bond", "lengths_at_its_top_Å": {"O–H, parting": 1.44}, "bader_charge_of_the_gas's_atoms_at_its_end_e": -0.98, "reaction_energy_eV": {"r²SCAN+rVV10": -1.49, "rev-vdW-DF2": -0.89, "optB88-vdW": -1.04, "spread": "0.60 eV (40%)"}, "vibrations": "calculated", "log10_prefactor_per_second_at_250_C": 12.4, "notes_on_the_results": {"doubts": ["By r²SCAN+rVV10 at 250 °C its H could return within a second, so its rate holds only if that H is carried off.", "On its path the molecule comes near its periodic image, so the values include that contact."]}}, "other_reactions": [{"equation": "Si(nBu)(OH)₃ → Si(nBu)(OH)₂* + OH*", "doubts": ["Some of these results are doubtful; see the notes after them."], "r²SCAN+rVV10": {"reaction_energy_eV": -0.32}, "notes_on_the_results": {"doubts": ["At 250 °C its product mostly falls back.", "Its reaction energy is that of a lower form of the product, to which no way was calculated."]}}, {"equation": "Si(nBu)(OH)₃ → C₄H₁₁O₃Si* + H*, by C–H scission", "doubts": ["Some of these results are doubtful; see the notes after them."], "r²SCAN+rVV10": {"reaction_energy_eV": -0.45}, "notes_on_the_results": {"doubts": ["On its path the molecule comes near its periodic image, so the values include that contact.", "Its reaction energy is that of a lower form of the product, to which no way was calculated."]}}], "notes_on_the_results": {"doubts": ["The bound molecule comes within 2.8 Å of its periodic image, so its energy includes that contact."]}}, "SiOCH": {"cell": "1.45 nm², 109 atoms before the gas, 1×1 k-points and 540 eV", "whole_molecule": {"held_by": "1 hydrogen bond between its O and the face's H and 2 hydrogen bonds between its H and the face's O", "shortest_distances_Å": {"its O to the face's H": 1.71, "its H to the face's O": 1.95}, "bader_charge_of_the_bound_molecule_e": 0.01, "binding_energy_eV": {"r²SCAN+rVV10": -1.12, "rev-vdW-DF2": -1.06, "optB88-vdW": -1.37, "HSE06-D3(BJ)": -1.23, "ωB97M-V": -1.17, "spread": "0.31 eV (28%)"}, "vibrations": "calculated", "desorption": {"log10_prefactor_per_second_at_250_C": 19.8, "log10_rate_constant_per_second": {"r²SCAN+rVV10": [7.8, 10.1, 11.6], "rev-vdW-DF2": [8.5, 10.7, 12.1], "optB88-vdW": [4.8, 7.7, 9.6], "HSE06-D3(BJ)": [6.4, 9.0, 10.7], "ωB97M-V": [7.1, 9.6, 11.2], "spread": [3.7, 3.0, 2.5]}}}, "fastest_reaction_by_r²SCAN+rVV10_at_250_C": {"equation": "Si(nBu)(OH)₃ → C₄H₁₁O₃Si* + H*, by O–H scission, opening one of the face's Si–O bonds", "doubts": ["Some of these results are doubtful; see the notes after them."], "sort": "scission of its O–H bond", "lengths_at_its_top_Å": {"O–H, parting": 1.16, "O–Si, parting": 1.87, "H–O, forming": 1.25, "O–Si, forming": 1.75}, "bader_charge_of_the_gas's_atoms_at_its_end_e": -0.16, "reaction_energy_eV": {"r²SCAN+rVV10": -1.52, "rev-vdW-DF2": -1.19, "optB88-vdW": -1.55, "HSE06-D3(BJ)": -1.59, "ωB97M-V": -1.56, "spread": "0.40 eV (26%)"}, "vibrations": "calculated", "log10_prefactor_per_second_at_250_C": 12.5, "notes_on_the_results": {"doubts": ["By r²SCAN+rVV10 at 250 °C its product mostly falls back, so its rate rests on the assumed further step, and would be higher if that is quicker."]}}, "other_reactions": [{"equation": "O–H* + Si(nBu)(OH)₃ → O–Si(nBu)(OH)₂* + H₂O", "r²SCAN+rVV10": {"reaction_energy_with_the_by_product_in_the_gas_eV": -0.48, "the_same_with_the_product_settled_to_a_lower_form_which_the_rates_do_not_use_eV": -0.63}}, {"equation": "OH* + Si(nBu)(OH)₃ → C₄H₁₁O₃Si* + H₂O", "r²SCAN+rVV10": {"reaction_energy_with_the_by_product_in_the_gas_eV": -0.64}}]}}, "inhibitor_layers": {"Cu(111)": {"form": "a layer of SiC₄H₁₁O₃ from Si(nBu)(OH)₃, held by O–Cu bonds (Si(nBu)(OH)₃ → SiC₄H₁₁O₃* + ½ H₂)", "molecules_in_the_cell": 8, "molecules_per_nm2": 5.4, "height_Å": 8.9, "bonds_to_the_face": {"O–Cu": {"for_each_molecule": 2.4, "mean_Å": 2.07}}, "share_of_the_face_hidden_from_above": 1.0, "widest_opening_from_above_Å": 0.0, "widest_opening_with_one_missing_Å": 2.2, "energy_of_adding_the_first_eV": {"r²SCAN+rVV10": -1.2, "rev-vdW-DF2": -0.73, "optB88-vdW": -0.9, "spread": "0.47 eV (39%)"}, "loss_by_heat": {"doubts": ["Some of these results are doubtful; see the notes after them."], "vibrations": "calculated and estimated", "log10_rate_of_crossing_its_top_per_molecule_per_second": {"r²SCAN+rVV10": [-21.0, -14.4, -9.9], "rev-vdW-DF2": [-20.4, -13.9, -9.4], "optB88-vdW": [-20.7, -14.2, -9.7], "spread": [0.6, 0.5, 0.5]}, "notes_on_the_results": {"doubts": ["By r²SCAN+rVV10 at 250 °C its product mostly falls back, so its rate of crossing is an upper limit on its decomposing by this path.", "In C₄H₁₁O₃Si* → C₄H₉* + H₂O₃Si* nothing was followed to the gas. Its products lie where the path ended, which may be far above their lowest places. So the molecule may decompose nearly as fast as it crosses that top."]}}, "loss_by_H₂": {"equation": "C₄H₁₁O₃Si* + H₂ → Si(nBu)(OH)₃ + H*", "doubts": ["Some of these results are doubtful; see the notes after them."], "reaction_energy_with_the_by_product_in_the_gas_eV": {"r²SCAN+rVV10": 2.11, "rev-vdW-DF2": 1.86, "optB88-vdW": 2.29, "spread": "0.43 eV (20%)"}, "vibrations": "calculated", "log10_rate_per_molecule_per_second": {"r²SCAN+rVV10": [-13.1, -8.6, -6.5], "rev-vdW-DF2": [-12.5, -9.4, -7.3], "optB88-vdW": [-15.2, -10.0, -7.2], "spread": [2.7, 1.4, 0.8]}, "notes_on_the_results": {"doubts": ["Its saddle is very loose, or another motion's."]}}}, "SiOCH": {"form": "a layer of SiC₄H₁₁O₃ and H from Si(nBu)(OH)₃, held by O–Si bonds, in which each molecule has opened one of the face's own bonds (Si(nBu)(OH)₃ → SiC₄H₁₁O₃* + H*)", "molecules_in_the_cell": 4, "molecules_per_nm2": 2.8, "height_Å": 4.9, "bonds_to_the_face": {"O–Si": {"for_each_molecule": 1.0, "mean_Å": 1.61}}, "hydrogen_bonds": {"its O–H to the face's O": {"for_each_molecule": 0.8, "mean_Å": 1.91}, "the face's O–H to its O": {"for_each_molecule": 0.2, "mean_Å": 1.91}}, "share_of_the_face_hidden_from_above": 0.91, "widest_opening_from_above_Å": 1.7, "widest_opening_with_one_missing_Å": 3.7, "face's_protons_left_in_the_cell": {"O–H": 6}, "energy_of_adding_the_first_eV": {"r²SCAN+rVV10": -1.63, "rev-vdW-DF2": -1.54, "optB88-vdW": -1.84, "HSE06-D3(BJ)": -1.67, "ωB97M-V": -1.65, "spread": "0.30 eV (18%)"}, "loss_by_heat": {"equation": "C₄H₁₁O₃Si* + H* → C₄H₁₀ + H₂O₃Si*", "reaction_energy_with_the_by_product_in_the_gas_eV": {"r²SCAN+rVV10": -0.46, "rev-vdW-DF2": -0.41, "optB88-vdW": -0.18, "HSE06-D3(BJ)": -0.39, "ωB97M-V": -0.35, "spread": "0.28 eV (61%)"}, "vibrations": "calculated", "log10_rate_per_molecule_per_second": {"r²SCAN+rVV10": [-15.8, -10.3, -6.6], "rev-vdW-DF2": [-16.0, -10.5, -6.8], "optB88-vdW": [-16.8, -11.1, -7.3], "HSE06-D3(BJ)": [-17.7, -11.9, -7.9], "ωB97M-V": [-17.4, -11.6, -7.7], "spread": [1.9, 1.6, 1.3]}}, "loss_by_H₂": {"equation": "C₄H₁₁O₃Si* + H₂ → Si(nBu)(OH)₃ + H*", "reaction_energy_with_the_by_product_in_the_gas_eV": {"r²SCAN+rVV10": 2.42, "rev-vdW-DF2": 2.27, "optB88-vdW": 2.54, "HSE06-D3(BJ)": 2.33, "ωB97M-V": 2.4, "spread": "0.27 eV (11%)"}, "vibrations": "calculated", "log10_rate_per_molecule_per_second": {"r²SCAN+rVV10": [-26.8, -21.0, -17.0], "rev-vdW-DF2": [-26.7, -20.9, -17.0], "optB88-vdW": [-27.0, -21.2, -17.2], "HSE06-D3(BJ)": [-26.8, -20.9, -17.0], "ωB97M-V": [-27.8, -21.8, -17.7], "spread": [1.1, 0.9, 0.7]}}}}, "precursor_on_a_full_layer": {"Cu(111)": {"cell": "1.48 nm², with 260 atoms in the slab and its layer, 2×2 k-points and a cutoff of 540 eV", "whole_molecule": {"held_by": "no bond or hydrogen bond, going by distances", "shortest_distances_Å": {"its Ru to an inhibitor's H": 3.11}, "height_of_its_Ru_above_the_undisturbed_layer's_highest_heavy_atom_Å": 3.2, "bader_charge_of_the_bound_molecule_e": 0.02, "binding_energy_eV": {"r²SCAN+rVV10": -0.54, "rev-vdW-DF2": -0.45, "optB88-vdW": -0.7, "spread": "0.25 eV (46%)"}, "vibrations": "estimated", "desorption": {"log10_rate_constant_per_second": {"r²SCAN+rVV10": ["at once", "at once", "at once"], "rev-vdW-DF2": ["at once", "at once", "at once"], "optB88-vdW": [11.2, 12.6, "at once"]}}}, "notes_on_the_results": {"doubts": ["The search met a form of the layer that lies 0.34 eV below the one that it was given, and its energies count from that."]}}, "SiOCH": {"note": "These take the layer as given, though r²SCAN+rVV10 doesn't show it to stay at 250 or 350 °C.", "cell": "1.45 nm², with 189 atoms in the slab and its layer, 1×1 k-points and a cutoff of 540 eV", "whole_molecule": {"held_by": "no bond or hydrogen bond, going by distances", "shortest_distances_Å": {"its H to an inhibitor's H": 2.25}, "height_of_its_Ru_above_the_undisturbed_layer's_highest_heavy_atom_Å": 0.4, "bader_charge_of_the_bound_molecule_e": 0.01, "binding_energy_eV": {"r²SCAN+rVV10": -0.79, "rev-vdW-DF2": -0.77, "optB88-vdW": -1.09, "HSE06-D3(BJ)": -0.82, "ωB97M-V": -0.91, "spread": "0.32 eV (41%)"}, "vibrations": "estimated", "desorption": {"log10_prefactor_per_second_at_250_C": 18.2, "log10_rate_constant_per_second": {"r²SCAN+rVV10": [10.1, 11.7, 12.7], "rev-vdW-DF2": [10.5, 12.0, 13.0], "optB88-vdW": [6.6, 8.8, 10.3], "HSE06-D3(BJ)": [9.8, 11.4, 12.5], "ωB97M-V": [8.8, 10.6, 11.8], "spread": [3.9, 3.2, 2.7]}}}, "fastest_reaction_by_r²SCAN+rVV10_at_250_C": {"equation": "[C₄H₁₀O₃Si]H* + Ru(EtCp)₂ → [C₄H₁₀O₃Si]Ru(EtCp)* + EtCpH, where the inhibitor's group is in square brackets", "sort": "an attack at the inhibitor's own O–H", "lengths_at_its_top_Å": {"O–H, parting": 1.24, "H–C, forming": 1.35, "Ru–O, forming": 2.15}, "reaction_energy_with_the_by_product_in_the_gas_eV": {"r²SCAN+rVV10": 2.14, "rev-vdW-DF2": 2.19, "optB88-vdW": 1.87, "HSE06-D3(BJ)": 2.3, "ωB97M-V": 2.1, "spread": "0.43 eV (20%)"}, "desorption_barrier_of_the_by_product_eV": {"r²SCAN+rVV10": 1.56, "rev-vdW-DF2": 1.52, "optB88-vdW": 1.64, "HSE06-D3(BJ)": 1.4, "ωB97M-V": 1.38, "spread": "0.26 eV (17%)"}, "vibrations": "estimated", "log10_prefactor_per_second_at_250_C": 13.1}, "other_reactions": [{"equation": "O–H* + Ru(EtCp)₂ → O–Ru(EtCp)* + EtCpH", "doubts": ["Its way in between the inhibitors wasn't followed all the way from the gas, and may have a higher point."], "r²SCAN+rVV10": {"reaction_energy_with_the_by_product_in_the_gas_eV": 2.74}}]}}, "precursor_on_a_layer_with_one_molecule_missing": {"Cu(111)": {"cell": "1.48 nm², with 241 atoms in the slab and its layer, 2×2 k-points and a cutoff of 540 eV", "whole_molecule": {"held_by": "no bond or hydrogen bond, going by distances", "shortest_distances_Å": {"its H to an inhibitor's H": 2.27}, "height_of_its_Ru_above_the_undisturbed_layer's_highest_heavy_atom_Å": 2.4, "bader_charge_of_the_bound_molecule_e": 0.01, "binding_energy_eV": {"r²SCAN+rVV10": -0.56, "rev-vdW-DF2": -0.48, "optB88-vdW": -0.77, "spread": "0.29 eV (52%)"}, "vibrations": "estimated", "desorption": {"log10_rate_constant_per_second": {"r²SCAN+rVV10": [12.9, "at once", "at once"], "rev-vdW-DF2": ["at once", "at once", "at once"], "optB88-vdW": [10.4, 11.9, 12.9]}}}, "fastest_reaction_by_r²SCAN+rVV10_at_250_C": {"equation": "Ru(EtCp)₂ → C₁₄H₁₇Ru* + H*, by C–H scission", "doubts": ["Its way in between the inhibitors wasn't followed all the way from the gas, and may have a higher point.", "Some of these results are doubtful; see the notes after them."], "sort": "scission of one of its C–H bonds", "lengths_at_its_top_Å": {"C–H, parting": 1.92}, "reaction_energy_eV": {"r²SCAN+rVV10": 1.96, "rev-vdW-DF2": 2.51, "optB88-vdW": 2.13, "spread": "0.55 eV (28%)"}, "vibrations": "estimated", "log10_prefactor_per_second_at_250_C": 11.9, "notes_on_the_results": {"doubts": ["By r²SCAN+rVV10 at 250 °C its H could return within a second, so its rate holds only if that H is carried off.", "Its saddle wasn't followed down to the reactants and the products.", "The search met a form of the layer that lies 0.90 eV below the one that it was given, and its energies count from that.", "The search moved inhibitors by up to 2.5 Å across the face, and the energies include that. No barrier to those moves was calculated, so the layer may block more than this shows.", "Other bonds changed too, or an inhibitor was pushed up, and the energies include that."]}}, "notes_on_the_results": {"doubts": ["The search met a form of the layer that lies 0.90 eV below the one that it was given, and its energies count from that."]}}, "SiOCH": {"note": "These take the layer as given, though r²SCAN+rVV10 doesn't show it to stay at 250 or 350 °C.", "cell": "1.45 nm², with 169 atoms in the slab and its layer, 1×1 k-points and a cutoff of 540 eV", "whole_molecule": {"held_by": "no bond or hydrogen bond, going by distances", "shortest_distances_Å": {"its C to the face's H": 2.57}, "height_of_its_Ru_above_the_undisturbed_layer's_highest_heavy_atom_Å": -0.5, "bader_charge_of_the_bound_molecule_e": 0.02, "binding_energy_eV": {"r²SCAN+rVV10": -0.9, "rev-vdW-DF2": -0.81, "optB88-vdW": -1.19, "HSE06-D3(BJ)": -0.96, "ωB97M-V": -1.03, "spread": "0.38 eV (42%)"}, "vibrations": "estimated", "desorption": {"log10_prefactor_per_second_at_250_C": 18.2, "log10_rate_constant_per_second": {"r²SCAN+rVV10": [8.8, 10.7, 11.9], "rev-vdW-DF2": [9.9, 11.5, 12.6], "optB88-vdW": [5.4, 7.9, 9.5], "HSE06-D3(BJ)": [8.1, 10.1, 11.4], "ωB97M-V": [7.3, 9.4, 10.8], "spread": [4.5, 3.6, 3.1]}}}, "fastest_reaction_by_r²SCAN+rVV10_at_250_C": {"equation": "[C₄H₁₀O₃Si]H* + Ru(EtCp)₂ → [C₄H₁₀O₃Si]Ru(EtCp)* + EtCpH, where the inhibitor's group is in square brackets", "doubts": ["Some of these results are doubtful; see the notes after them."], "sort": "an attack at the inhibitor's own O–H", "lengths_at_its_top_Å": {"O–H, parting": 1.24, "H–C, forming": 1.36, "Ru–O, forming": 2.12}, "reaction_energy_with_the_by_product_in_the_gas_eV": {"r²SCAN+rVV10": 1.68, "rev-vdW-DF2": 1.76, "optB88-vdW": 1.44, "HSE06-D3(BJ)": 1.77, "ωB97M-V": 1.67, "spread": "0.33 eV (20%)"}, "desorption_barrier_of_the_by_product_eV": {"r²SCAN+rVV10": 1.62, "rev-vdW-DF2": 1.58, "optB88-vdW": 1.82, "HSE06-D3(BJ)": 1.38, "ωB97M-V": 1.52, "spread": "0.44 eV (27%)"}, "vibrations": "calculated and estimated", "log10_prefactor_per_second_at_250_C": 12.9, "notes_on_the_results": {"doubts": ["Its saddle wasn't followed down to the reactants and the products."]}}, "other_reactions": [{"equation": "O–H* + Ru(EtCp)₂ → O–Ru(EtCp)* + EtCpH", "r²SCAN+rVV10": {"reaction_energy_with_the_by_product_in_the_gas_eV": 2.06}}]}}, "comparison": {"about": "These are calculated steps on ideal slabs, and no forecast of whether or where a film grows, even where the methods agree. A rule that we built on such steps called 22 of 50 published cases of selective deposition rightly (44%), where always saying “no selectivity” gets 25. What follows comes from the same states as the rates above. The precursor's uptake is how often an empty site gains it for at least a second. Where the bound molecule stays that long, every collision is assumed to count, less any that a calculated saddle before that state turns back. Otherwise it's the collisions times the chance of its likeliest reaction that leaves its central atom there. It has a range where a product can fall back or carry that atom off, or where the whole molecule, if it ignored its neighbours, would fill most sites but leaves within a second, as the further step that uses that state up takes a second or no time. Where r²SCAN+rVV10 has a by-product leave within that second, its calculated exit is the further step, and gives no range. By our own criterion the inhibitor stays where a lone molecule takes the layer's form within 100 s at 100 Pa, and then can't return to the gas within a second. A form that loses an H to a metal, or an acidic one to a bare metallic nitride's N or a metal's adsorbed O (whose hop to the metal is assumed), stays instead unless it's over 0.2 eV uphill in free energy, with that H adsorbed or gone as H₂ at 0.1 Pa, and always where we lack the H's energy. The layer is then taken to be complete, unless heat removes one of its molecules, or takes one over the top of a scission on a metal (other than a β hydrogen's), within a second, which may only thin it, and the precursor then has no rate. Nor has it where a form that wouldn't last crosses such a top, or loses one of two fragments other than H, sooner than it returns to the gas. Otherwise, where no form stays the surface is taken to be clean, though a few molecules may still break there, and where only another form does, whose layer wasn't calculated, the precursor has no rate. A layer is full by our own cut-off on what a further molecule gains, and a missing molecule's site is as it was before the inhibitor came. Further bonds, cross-links and reactions of a molecule's leftover ligands are left out, and only a few sorts of loss were searched. A form that has given off a by-product is assumed not to return, though on a hydroxylated oxide it might, by taking a neighbouring OH's proton.", "the_inhibitor's_fate": {"Cu(111)": {"r²SCAN+rVV10": ["stays", "stays", "stays"], "rev-vdW-DF2": ["stays", "stays", "stays"], "optB88-vdW": ["stays", "stays", "stays"]}, "SiOCH": {"r²SCAN+rVV10": ["stays", "doesn't stay", "doesn't stay"], "rev-vdW-DF2": ["has no known fate (its layer's energies and a lone molecule's disagree)", "has no known fate (its layer's energies and a lone molecule's disagree)", "doesn't stay"], "optB88-vdW": ["stays", "has no known fate (its layer's energies and a lone molecule's disagree)", "doesn't stay"], "HSE06-D3(BJ)": ["stays", "doesn't stay", "doesn't stay"], "ωB97M-V": ["stays", "has no known fate (its layer's energies and a lone molecule's disagree)", "doesn't stay"]}}, "log10_of_the_precursor's_uptake_on_Cu(111)_over_that_on_SiOCH": {"without the inhibitor": {"r²SCAN+rVV10": ["16.4 to 22.8", 15.8, 12.6], "rev-vdW-DF2": ["12.1 to 15.0", 11.2, 8.9], "optB88-vdW": ["9.4 to 18.1", 9.8, 7.6], "spread": [7.8, 6.0, 5.0]}}, "at_250_C": {"the inhibitor": "By r²SCAN+rVV10, on Cu(111) the inhibitor stays, and on SiOCH it doesn't stay. On Cu(111) the layer's form lasts only if the H that it loses is carried off. On Cu(111) each of its molecules keeps a reactive group on its Si, whose further reactions are left out. By rev-vdW-DF2, optB88-vdW and ωB97M-V, on SiOCH it has no known fate (its layer's energies and a lone molecule's disagree).", "without the inhibitor": "By r²SCAN+rVV10, on Cu(111) the precursor is taken up by reacting (Ru(EtCp)₂ → C₁₄H₁₇Ru* + H*, by C–H scission), at about 10^1 s⁻¹. On Cu(111) that holds only if the H that it loses doesn't return. On SiOCH the precursor is taken up by reacting (O–H* + Ru(EtCp)₂ → O–Ru(EtCp)* + EtCpH), at under 10^-10 s⁻¹. On SiOCH part of that reaction's way has no calculated top, so the rate may be too high. Its calculated uptake is at least tenfold faster on Cu(111) by all 3 methods."}}, "run_times": {"about": "Measured hours of all the calculations that this pair draws on, most of which other records share. A card is a GPU.", "programs": ["dft", "dft", "PET-MAD-S 1.6.0", "dft-python", "simple-dftd3 1.7"], "r²SCAN+rVV10": {"core_hours": 2805.75, "card_hours": 0.04}, "rev-vdW-DF2": {"core_hours": 326.93}, "optB88-vdW": {"core_hours": 328.96}, "HSE06-D3(BJ)": {"core_hours": 59.07, "card_hours": 0.1}, "ωB97M-V": {"core_hours": 336.35, "card_hours": 0.21}, "searches, and other runs": {"core_hours": 1427.02, "card_hours": 0.31}}}